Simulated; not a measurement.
{"formula": "Ti4Nb2Ga3C3", "space_group": "C2/c", "property": "Bader charges", "method": {"name": "r²SCAN, with Bader's analysis of the density", "program": "our DFT code", "known_error": "In our tests on over 100 crystals, our DFT code's and VASP's mean charges of an element differed by 0.01 e in the median, and by about 0.3 e at most, in perchlorates, where our DFT code's match a calculation with all the electrons."}, "notes": ["A Bader charge is not an oxidation state: in a salt it's usually smaller, and in an alloy it also counts how the atoms share the space.", "Our own script averages the atoms' charges, and gives any maximum of the density on a bond between two like atoms of a non-metal or metalloid to those atoms.", "Electrons between the atoms, as in an electride, count as an atom's unless the density has a maximum there."], "values": {"mean_charges_e": {"Ti": 1.5, "Nb": 1.32, "Ga": -0.88, "C": -2.0}, "mean_basin_volumes_Å3": {"Ti": 9.6, "Nb": 13.9, "Ga": 20.9, "C": 12.4}}, "structure": {"cell": {"a": 9.279, "b": 5.359, "c": 13.71, "beta": 103.05}, "sites": [["Ti", "8f", 0.1121, 0.0823, 0.0864], ["Ti", "8f", 0.2207, 0.084, 0.4136], ["Nb", "8f", 0.0539, 0.4161, 0.91], ["Ga", "4e", 0, 0.9317, 0.25], ["Ga", "8f", 0.174, 0.4092, 0.2498], ["C", "4c", 0.25, 0.25, 0], ["C", "8f", 0.0841, 0.2477, 0.5]], "relaxed_in": "r²SCAN", "starting_structure": "a calculated one from the Open Quantum Materials Database"}, "ground_state": {"method": "r²SCAN", "program": "our DFT code", "energy_above_hull_meV_per_atom": 2, "magnetic_order": "none"}, "run_times": {"this_property": ["Our DFT code, r²SCAN single point with Bader charges (24 atoms, 300 k-points): 72 s on 16 vCPUs (Intel Xeon)."]}}